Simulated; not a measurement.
{"formula": "HgSe", "space_group": "F-43m", "property": "relaxed structure and ground state", "method": {"name": "r²SCAN", "program": "ABINIT 10.8.3", "in_general": "The crystal is relaxed with density functional theory in ABINIT, a plane-wave PAW code, using r²SCAN, a meta-GGA functional, with spin. DFT starts from a learned potential's guess (PET-MAD or PET-OMat) where that lies near the starting structure, and from the starting structure too where the guess goes far. A few collinear magnetic orders are tried wherever a moment survives, and the relaxation keeps the starting symmetry unless such an order lowers it. All this is at 0 K, for perfectly ordered crystals, without zero-point energy, spin–orbit coupling, a Hubbard U or long-range dispersion forces. ABINIT's PAW files are the JTH set, which was made with PBE."}, "values": {"volume_Å3_per_atom": 29.62, "density_g_per_cm3": 7.84, "formation_energy_eV_per_atom": -0.247, "band_gap_eV": 0.0, "magnetic_order": "none"}, "structure": {"cell": {"a": 6.188}, "sites": [["Hg", "4a", 0, 0, 0], ["Se", "4c", 0.25, 0.25, 0.25]], "relaxed_in": "r²SCAN", "starting_structure": "a measured one from the Crystallography Open Database", "before_relaxation": {"space_group": "F-43m", "cell": {"a": 6.072}, "sites": [["Hg", "4a", 0, 0, 0], ["Se", "4c", 0.25, 0.25, 0.25]]}}, "measured": ["Measured at an unlisted temperature: a = 6.084 Å (Earley, American Mineralogist 35, 337, 1950; COD 9000047). The relaxed volume is 5.2% larger.", "The calculation began from the structure of COD 1538962 (Inorganic Materials (USSR) 25, 198, 1989)."], "notes_on_the_results": {"notes": ["Relaxed HgSe: space group F-43m, 2 atoms in the primitive cell, 29.62 Å³ per atom, 7.84 g/cm³", "Neighbours: Hg has 4 Se at 2.68 Å [HgSe₄ tetrahedron]. Se has 4 Hg at 2.68 Å.", "Formation energy: −0.247 eV per atom, from solid Hg (space group R-3m) and trigonal Se (space group P3_121).", "Magnetism: no moments. No lower state came from starting with parallel spins.", "Band gap (r²SCAN): none, or under 0.05 eV, as the valence and conduction bands touch or nearly do. They are at most 0.01 eV apart, and the search goes no further. The density of states at the Fermi level, averaged over about 0.1 eV, is under 0.02 per eV per atom."]}, "run_times": {"this_calculation": ["ABINIT, r²SCAN single point, 3 runs (2 atoms, light settings): from 21 s (9×9×9 k-mesh) to 41 s (9×9×9 k-mesh, spin-polarised) on 16 vCPUs (Intel Xeon), summing to 91 s.", "The learned potential PET-OMat, finite-difference Hessian to precondition DFT's relaxation, 2 runs (2 atoms): 8 to 9 s each on 4 vCPUs (AMD EPYC).", "ABINIT, r²SCAN relaxation, 2 runs (2 atoms, 3 steps): 74 s (9×9×9 k-mesh) and 2.8 min (12×12×12 k-mesh) on 16 vCPUs.", "ABINIT, r²SCAN single point with band energies (2 atoms, 9×9×9 k-mesh, bands at 302 k-points): 50 s on 16 vCPUs (Intel Xeon).", "Together these used 1.7 vCPU-hours."]}}